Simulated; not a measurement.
{"formula": "Cu2(CH4N2S)(CN)2", "space_group": "P2_1", "property": "elastic stiffness", "method": {"name": "r²SCAN, from the stresses under strains of about 1% with the atoms relaxed, at 0 K", "program": "dft", "known_error": "In our tests of r²SCAN on semiconductors and insulators without moments, the bulk modulus was typically 6% from the measured one (167 crystals), and the shear modulus 4%, mostly too high (57)."}, "notes": ["The constants are the independent ones, in Voigt's notation, with x along a and y in the plane of a and b.", "The first three moduli are a polycrystal's, as Hill's means of Reuss's and Voigt's bounds, and they give the sound speeds and the Debye temperature. The hydrostatic bulk modulus is a single crystal's, in the limit of zero pressure. The minimum conductivity is Cahill's estimate of what vibrations alone would carry in the same solid fully disordered, at high temperature, and isn't the crystal's.", "Cahill's estimate counts every atom, as if the stiff vibrations within a molecule carried heat like the rest, so it may be far too high.", "An elastically stable crystal can still have unstable vibrations.", "The remaining notes are on the crystal's structure and ground state.", "r²SCAN puts Cu's and Ag's filled d levels too high, so such a compound's gap is typically 0.6 to 1.1 eV too narrow, and can close."], "caution": "The crystal's structure or ground state is in some doubt; see the notes after the results.", "structure": {"cell": {"a": 3.67, "b": 12.98, "c": 7.132, "beta": 94.8}, "sites": [["Cu", "2a", 0.2018, 0, 0.1515], ["Cu", "2a", 0.0092, 0.8322, 0.5558], ["C", "2a", -0.0733, 0.6985, 0.6398], ["C", "2a", 0.1103, 0.9679, 0.9], ["C", "2a", 0.5338, 0.2594, 0.7984], ["N", "2a", -0.1293, 0.6188, 0.708], ["N", "2a", 0.0442, 0.9357, 0.7479], ["N", "2a", 0.4013, 0.2685, 0.9642], ["N", "2a", 0.3768, 0.668, 0.2648], ["H", "2a", 0.346, 0.3388, 0.0149], ["H", "2a", 0.2813, 0.6624, 0.3933], ["H", "2a", 0.3703, 0.2073, 0.0495], ["H", "2a", 0.4255, 0.6021, 0.1952], ["S", "2a", 0.5765, 0.3687, 0.6582]], "relaxed_in": "r²SCAN", "starting_structure": "a measured one from the Crystallography Open Database"}, "values": {"bulk_modulus_GPa": 21.6, "shear_modulus_GPa": 9.1, "young_modulus_GPa": 23.9, "poisson_ratio": 0.32, "elastically_stable": true, "elastic_constants_GPa": {"C11": 23.7, "C12": 10.8, "C13": 13.8, "C22": 45.6, "C23": 26.9, "C33": 44.7, "C44": 16.3, "C55": 7.3, "C66": 5.4, "C15": -1.9, "C25": -2.8, "C35": -3.5, "C46": -1.4}, "density_g_per_cm3": 2.5, "hydrostatic_bulk_modulus_GPa": 19.2, "bulk_modulus_bounds_GPa": [19.2, 24.1], "shear_modulus_bounds_GPa": [8.2, 10.0], "universal_anisotropy_index": 1.4, "bulk_over_shear_modulus": 2.39, "young_moduli_along_x_y_z_GPa": [19.1, 29.0, 25.9], "linear_compressibilities_along_x_y_z_per_TPa": [34.8, 11.0, 6.29], "longitudinal_sound_speed_km_per_s": 3.67, "transverse_sound_speed_km_per_s": 1.9, "mean_sound_speed_km_per_s": 2.13, "debye_temperature_K": 276, "minimum_lattice_thermal_conductivity_W_per_m_K": 0.79}, "ground_state": {"method": "r²SCAN", "program": "dft", "energy_above_hull_meV_per_atom": 170, "magnetic_order": "none"}, "notes_on_the_results": {"notes": ["The remaining notes are on the crystal's structure and ground state.", "The crystal's relaxation moved far from the starting structure."]}, "run_times": {"this_property": ["r²SCAN relaxation in a fixed cell for the elastic constants, 9 runs (28 atoms, 56 k-points): from 22 s (6 steps) to 68 s (8 steps) on 16 vCPUs (AMD EPYC), summing to 5.9 min."]}}